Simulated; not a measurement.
{"series": "the reactions of one O vacancy (at O106, a vacancy of O) in a stack of Al₂O₃ on cation-terminated In₀.₅Ga₀.₅As(001), by the reagent", "what_changes": "the reagent", "about": "These values are gathered from the members' own records, and the series may have further members that aren't given here. A pair of members is compared in the methods that have both. The methods disagree on it if two put it in opposite orders, each by more than any stated margin, and it's otherwise too close to tell if one is within that margin. Signs are counted likewise. A percentage is null where the mean size is within the margin. Agreement between methods doesn't show that they're right.", "quantities": [{"quantity": "the barrier from the start, in eV", "methods_and_checks": [{"for": ["H that leaves", "a proton that strips its H"], "about": "Plane-wave PAW DFT, with waves that fade out about a cutoff of 510 eV and end at 561, the one k-point (¼, ¼, ¼) and 0.01 eV of Gaussian smearing. A learned potential proposed each route, and r²SCAN and HSE06 each relaxed its ends and its elastic band, unless a member's note says otherwise. The other hybrids are single points on HSE06's path, and the other functionals on r²SCAN's. Each member has its own lowest route, so the partner atoms can differ, as well as what the series changes. A route has a start and an end. Each is this route's own local minimum, with the reactants or the products side by side, and their lowest form can lie well under it. Against 10 measured activation energies of H₂'s reaction with dangling bonds and of the H's loss, with zero-point terms, HSE06 was 0.35 eV off on average (16% of their size). That missed our marks, but beat predicting no change between like cases. The others' mean misses were: HISS 0.36 eV (17%), r²SCAN 0.39 eV (18%). At the Si and Ge of a channel, its barriers counted from H₂ in the gas were on average 0.33 eV too low (21%), and its energies to free an H atom 0.48 eV too high (18%). Some of the measured barriers count from H₂ dissolved in the oxide, which could move that first error by 0.1 eV (6%) either way. Those are all in Si, SiGe, SiC or SiO₂, and no other material's, passivant's or step's energy was checked. On Al₂O₃ on cation-terminated In₀.₅Ga₀.₅As(001): The disorder of so small a cell leaves a built-in field of about 0.5 V/nm in the film, in HSE06, which shifts its levels with depth."}, {"for": ["H₂"], "about": "Plane-wave PAW DFT, with waves that fade out about a cutoff of 510 eV and end at 561, the one k-point (¼, ¼, ¼) and 0.01 eV of Gaussian smearing. A learned potential proposed each route, and r²SCAN and HSE06 each relaxed its ends and its elastic band, unless a member's note says otherwise. The other hybrids are single points on HSE06's path, and the other functionals on r²SCAN's. Each member has its own lowest route, so the partner atoms can differ, as well as what the series changes. A route has a start and an end. Each is this route's own local minimum, with the reactants or the products side by side, and their lowest form can lie well under it. A site alone was relaxed once from the clean stack's structure, with no search for lower forms. Against 10 measured activation energies of H₂'s reaction with dangling bonds and of the H's loss, with zero-point terms, HSE06 was 0.35 eV off on average (16% of their size). That missed our marks, but beat predicting no change between like cases. The others' mean misses were: HISS 0.36 eV (17%), r²SCAN 0.39 eV (18%). At the Si and Ge of a channel, its barriers counted from H₂ in the gas were on average 0.33 eV too low (21%), and its energies to free an H atom 0.48 eV too high (18%). Some of the measured barriers count from H₂ dissolved in the oxide, which could move that first error by 0.1 eV (6%) either way. Those are all in Si, SiGe, SiC or SiO₂, and no other material's, passivant's or step's energy was checked. On Al₂O₃ on cation-terminated In₀.₅Ga₀.₅As(001): The disorder of so small a cell leaves a built-in field of about 0.5 V/nm in the film, in HSE06, which shifts its levels with depth."}], "members": [{"member": "H that leaves", "note": "The step is H in the O vacancy → the vacancy + H on a nearby anion, in a cell of charge +1. The two paths differ in whether In101–O167 changes, so some of the functionals' spread may come from that.", "HSE06": 1.49, "HISS": 1.73, "r²SCAN": 1.45}, {"member": "H₂", "note": "The step is the O vacancy + H₂ → 2 H on its cations. In HSE06 and r²SCAN the program warned that an end may lie above its minimum, which would make the barrier from it too low. In r²SCAN the path dips at least 0.06 eV under its end on that side of the top, so the barrier from that dip is higher.", "HSE06": 2.02, "HISS": 2.16, "r²SCAN": 1.98, "r²SCAN+rVV10": 1.98, "RPBE": 2.03}, {"member": "a proton that strips its H", "note": "The step is H in the O vacancy + H on a nearby anion → the vacancy + H₂, in a cell of charge +2. In r²SCAN another route's end, with the products placed otherwise, lies 0.31 eV under this one's, so the barrier from there is that much higher.", "HSE06": 1.51, "HISS": 1.67, "r²SCAN": 1.36}], "agreement": {"margin": 0.05, "all methods": {"on_each_member's_sign": {"agree": 3, "disagree": 0}, "on_each_pair's_order": {"agree": 2, "disagree": 0, "too_close_to_tell": 1}}, "HISS against HSE06": {"on_each_member's_sign": {"agree": 3, "disagree": 0}, "on_each_pair's_order": {"agree": 2, "disagree": 0, "too_close_to_tell": 1}, "mean_difference": 0.18, "mean_absolute_difference_as_percent_of_the_mean_size": 10.8, "mean_absolute_difference_in_changes_between_members_as_percent_of_their_mean_size": 18.9}, "r²SCAN against HSE06": {"on_each_member's_sign": {"agree": 3, "disagree": 0}, "on_each_pair's_order": {"agree": 2, "disagree": 0, "too_close_to_tell": 1}, "mean_difference": -0.0767, "mean_absolute_difference_as_percent_of_the_mean_size": 4.6, "mean_absolute_difference_in_changes_between_members_as_percent_of_their_mean_size": 20.8}}}, {"quantity": "the reverse barrier, in eV", "methods_and_checks": [{"for": ["H that leaves", "a proton that strips its H"], "about": "Plane-wave PAW DFT, with waves that fade out about a cutoff of 510 eV and end at 561, the one k-point (¼, ¼, ¼) and 0.01 eV of Gaussian smearing. A learned potential proposed each route, and r²SCAN and HSE06 each relaxed its ends and its elastic band, unless a member's note says otherwise. The other hybrids are single points on HSE06's path, and the other functionals on r²SCAN's. Each member has its own lowest route, so the partner atoms can differ, as well as what the series changes. A route has a start and an end. Each is this route's own local minimum, with the reactants or the products side by side, and their lowest form can lie well under it. Against 10 measured activation energies of H₂'s reaction with dangling bonds and of the H's loss, with zero-point terms, HSE06 was 0.35 eV off on average (16% of their size). That missed our marks, but beat predicting no change between like cases. The others' mean misses were: HISS 0.36 eV (17%), r²SCAN 0.39 eV (18%). At the Si and Ge of a channel, its barriers counted from H₂ in the gas were on average 0.33 eV too low (21%), and its energies to free an H atom 0.48 eV too high (18%). Some of the measured barriers count from H₂ dissolved in the oxide, which could move that first error by 0.1 eV (6%) either way. Those are all in Si, SiGe, SiC or SiO₂, and no other material's, passivant's or step's energy was checked. On Al₂O₃ on cation-terminated In₀.₅Ga₀.₅As(001): The disorder of so small a cell leaves a built-in field of about 0.5 V/nm in the film, in HSE06, which shifts its levels with depth."}, {"for": ["H₂"], "about": "Plane-wave PAW DFT, with waves that fade out about a cutoff of 510 eV and end at 561, the one k-point (¼, ¼, ¼) and 0.01 eV of Gaussian smearing. A learned potential proposed each route, and r²SCAN and HSE06 each relaxed its ends and its elastic band, unless a member's note says otherwise. The other hybrids are single points on HSE06's path, and the other functionals on r²SCAN's. Each member has its own lowest route, so the partner atoms can differ, as well as what the series changes. A route has a start and an end. Each is this route's own local minimum, with the reactants or the products side by side, and their lowest form can lie well under it. A site alone was relaxed once from the clean stack's structure, with no search for lower forms. Against 10 measured activation energies of H₂'s reaction with dangling bonds and of the H's loss, with zero-point terms, HSE06 was 0.35 eV off on average (16% of their size). That missed our marks, but beat predicting no change between like cases. The others' mean misses were: HISS 0.36 eV (17%), r²SCAN 0.39 eV (18%). At the Si and Ge of a channel, its barriers counted from H₂ in the gas were on average 0.33 eV too low (21%), and its energies to free an H atom 0.48 eV too high (18%). Some of the measured barriers count from H₂ dissolved in the oxide, which could move that first error by 0.1 eV (6%) either way. Those are all in Si, SiGe, SiC or SiO₂, and no other material's, passivant's or step's energy was checked. On Al₂O₃ on cation-terminated In₀.₅Ga₀.₅As(001): The disorder of so small a cell leaves a built-in field of about 0.5 V/nm in the film, in HSE06, which shifts its levels with depth."}], "members": [{"member": "H that leaves", "note": "The step is H in the O vacancy → the vacancy + H on a nearby anion, in a cell of charge +1. The two paths differ in whether In101–O167 changes, so some of the functionals' spread may come from that.", "HSE06": 1.69, "HISS": 1.87, "r²SCAN": 1.51}, {"member": "H₂", "note": "The step is the O vacancy + H₂ → 2 H on its cations. In HSE06 and r²SCAN the program warned that an end may lie above its minimum, which would make the barrier from it too low. In r²SCAN the path dips at least 0.06 eV under its end on that side of the top, so the barrier from that dip is higher.", "HSE06": 0.84, "HISS": 0.99, "r²SCAN": 0.82, "r²SCAN+rVV10": 0.81, "RPBE": 0.68}, {"member": "a proton that strips its H", "note": "The step is H in the O vacancy + H on a nearby anion → the vacancy + H₂, in a cell of charge +2. In r²SCAN another route's end, with the products placed otherwise, lies 0.31 eV under this one's, so the barrier from there is that much higher.", "HSE06": 0.14, "HISS": 0.21, "r²SCAN": 0.12}], "agreement": {"margin": 0.05, "all methods": {"on_each_member's_sign": {"agree": 3, "disagree": 0}, "on_each_pair's_order": {"agree": 3, "disagree": 0}}, "HISS against HSE06": {"on_each_member's_sign": {"agree": 3, "disagree": 0}, "on_each_pair's_order": {"agree": 3, "disagree": 0}, "mean_difference": 0.133, "mean_absolute_difference_as_percent_of_the_mean_size": 15.0, "mean_absolute_difference_in_changes_between_members_as_percent_of_their_mean_size": 7.1}, "r²SCAN against HSE06": {"on_each_member's_sign": {"agree": 3, "disagree": 0}, "on_each_pair's_order": {"agree": 3, "disagree": 0}, "mean_difference": -0.0733, "mean_absolute_difference_as_percent_of_the_mean_size": 8.2, "mean_absolute_difference_in_changes_between_members_as_percent_of_their_mean_size": 10.3}}}, {"quantity": "the reaction energy, in eV", "methods_and_checks": [{"for": ["H that leaves", "a proton that strips its H"], "about": "Plane-wave PAW DFT, with waves that fade out about a cutoff of 510 eV and end at 561, the one k-point (¼, ¼, ¼) and 0.01 eV of Gaussian smearing. A learned potential proposed each route, and r²SCAN and HSE06 each relaxed its ends and its elastic band, unless a member's note says otherwise. The other hybrids are single points on HSE06's path, and the other functionals on r²SCAN's. Each member has its own lowest route, so the partner atoms can differ, as well as what the series changes. A route has a start and an end. Each is this route's own local minimum, with the reactants or the products side by side, and their lowest form can lie well under it. Against 10 measured activation energies of H₂'s reaction with dangling bonds and of the H's loss, with zero-point terms, HSE06 was 0.35 eV off on average (16% of their size). That missed our marks, but beat predicting no change between like cases. The others' mean misses were: HISS 0.36 eV (17%), r²SCAN 0.39 eV (18%). At the Si and Ge of a channel, its barriers counted from H₂ in the gas were on average 0.33 eV too low (21%), and its energies to free an H atom 0.48 eV too high (18%). Some of the measured barriers count from H₂ dissolved in the oxide, which could move that first error by 0.1 eV (6%) either way. Those are all in Si, SiGe, SiC or SiO₂, and no other material's, passivant's or step's energy was checked. On Al₂O₃ on cation-terminated In₀.₅Ga₀.₅As(001): The disorder of so small a cell leaves a built-in field of about 0.5 V/nm in the film, in HSE06, which shifts its levels with depth."}, {"for": ["H₂"], "about": "Plane-wave PAW DFT, with waves that fade out about a cutoff of 510 eV and end at 561, the one k-point (¼, ¼, ¼) and 0.01 eV of Gaussian smearing. A learned potential proposed each route, and r²SCAN and HSE06 each relaxed its ends and its elastic band, unless a member's note says otherwise. The other hybrids are single points on HSE06's path, and the other functionals on r²SCAN's. Each member has its own lowest route, so the partner atoms can differ, as well as what the series changes. A route has a start and an end. Each is this route's own local minimum, with the reactants or the products side by side, and their lowest form can lie well under it. A site alone was relaxed once from the clean stack's structure, with no search for lower forms. Against 10 measured activation energies of H₂'s reaction with dangling bonds and of the H's loss, with zero-point terms, HSE06 was 0.35 eV off on average (16% of their size). That missed our marks, but beat predicting no change between like cases. The others' mean misses were: HISS 0.36 eV (17%), r²SCAN 0.39 eV (18%). At the Si and Ge of a channel, its barriers counted from H₂ in the gas were on average 0.33 eV too low (21%), and its energies to free an H atom 0.48 eV too high (18%). Some of the measured barriers count from H₂ dissolved in the oxide, which could move that first error by 0.1 eV (6%) either way. Those are all in Si, SiGe, SiC or SiO₂, and no other material's, passivant's or step's energy was checked. On Al₂O₃ on cation-terminated In₀.₅Ga₀.₅As(001): The disorder of so small a cell leaves a built-in field of about 0.5 V/nm in the film, in HSE06, which shifts its levels with depth."}], "members": [{"member": "H that leaves", "note": "The step is H in the O vacancy → the vacancy + H on a nearby anion, in a cell of charge +1. The two paths differ in whether In101–O167 changes, so some of the functionals' spread may come from that.", "HSE06": -0.2, "HISS": -0.15, "r²SCAN": -0.06}, {"member": "H₂", "note": "The step is the O vacancy + H₂ → 2 H on its cations. In HSE06 and r²SCAN the program warned that an end may lie above its minimum, which would make the barrier from it too low. In r²SCAN the path dips at least 0.06 eV under its end on that side of the top, so the barrier from that dip is higher.", "HSE06": 1.19, "HISS": 1.16, "r²SCAN": 1.16, "r²SCAN+rVV10": 1.18, "RPBE": 1.35}, {"member": "a proton that strips its H", "note": "The step is H in the O vacancy + H on a nearby anion → the vacancy + H₂, in a cell of charge +2. In r²SCAN another route's end, with the products placed otherwise, lies 0.31 eV under this one's, so the barrier from there is that much higher.", "HSE06": 1.36, "HISS": 1.46, "r²SCAN": 1.24}], "agreement": {"margin": 0.05, "all methods": {"on_each_member's_sign": {"agree": 3, "disagree": 0}, "on_each_pair's_order": {"agree": 3, "disagree": 0}}, "HISS against HSE06": {"on_each_member's_sign": {"agree": 3, "disagree": 0}, "on_each_pair's_order": {"agree": 3, "disagree": 0}, "mean_difference": 0.04, "mean_absolute_difference_as_percent_of_the_mean_size": 6.5, "mean_absolute_difference_in_changes_between_members_as_percent_of_their_mean_size": 8.3}, "r²SCAN against HSE06": {"on_each_member's_sign": {"agree": 3, "disagree": 0}, "on_each_pair's_order": {"agree": 3, "disagree": 0}, "mean_difference": -0.00333, "mean_absolute_difference_as_percent_of_the_mean_size": 10.5, "mean_absolute_difference_in_changes_between_members_as_percent_of_their_mean_size": 16.7}}}]}